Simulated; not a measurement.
{"formula": "La2Ni2Pd", "space_group": "P4/mbm", "property": "Bader charges", "method": {"name": "r²SCAN, with Bader's analysis of the density", "program": "our DFT code", "known_error": "In our tests on over 100 crystals, our DFT code's and VASP's mean charges of an element differed by 0.01 e in the median, and by about 0.3 e at most, in perchlorates, where our DFT code's match a calculation with all the electrons."}, "notes": ["A Bader charge is not an oxidation state: in a salt it's usually smaller, and in an alloy it also counts how the atoms share the space.", "Our own script averages the atoms' charges, and gives any maximum of the density on a bond between two like atoms of a non-metal or metalloid to those atoms.", "Electrons between the atoms, as in an electride, count as an atom's unless the density has a maximum there."], "structure": {"cell": {"a": 7.293, "c": 3.863}, "sites": [["La", "4g", 0.1845, 0.6845, 0], ["Ni", "4h", 0.3841, 0.8841, 0.5], ["Pd", "2b", 0, 0, 0.5]], "relaxed_in": "r²SCAN", "starting_structure": "a calculated one from the Alexandria database"}, "values": {"mean_charges_e": {"La": 1.29, "Ni": -0.79, "Pd": -1.01}, "mean_basin_volumes_Å3": {"La": 21.4, "Ni": 17.4, "Pd": 25.0}}, "ground_state": {"method": "r²SCAN", "program": "our DFT code", "energy_above_hull_meV_per_atom": 90, "magnetic_order": "none"}, "run_times": {"this_property": ["Our DFT code, r²SCAN single point with Bader charges (10 atoms, 448 k-points): 47 s on 4 vCPUs (Intel Xeon)."]}}